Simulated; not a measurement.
{"formula": "CaRu6P4", "space_group": "P-6m2", "property": "orbital make-up of the electronic states", "method": {"name": "r²SCAN, with Löwdin's projections of the states", "program": "our DFT code", "known_error": "In our tests on 61 crystals, our DFT code and VASP agreed within 0.05 eV on a centre and 1 point on a share nine times in ten, but another choice of orbitals often changes a share by 10 to 60% of itself, and typically moves a centre by 0.1 eV, or by 0.3 for an early metal's d and 0.7 for a metal's p."}, "notes": ["Our DFT code projects the states on free atoms' orbitals, made orthogonal by Löwdin's method, and our own script averages over energy, so counts and shares are approximate.", "A shell's centre is the mean energy of the middle 80% of its filled states, over all its element's atoms, and its marks are the means around their 10% and 90% points. Its count includes its share of the bonds, so a formally empty shell has one too.", "Energies are from the Fermi level, and states are counted down to −12 eV, or −17 for P 3p. A shell may have gaps between its marks, so its centre is a mean and needn't be a level. Weight in a distant band can pull a mark far out, and the centre too.", "Densities of states are of both spins, and are converged to about 5%, except beside narrow peaks and in dips. Those at the Fermi level are averaged over about 0.1 eV, so beside a steep edge they take in its tail.", "The rest of the states lies in shells that aren't named, such as most elements' outer s, or in no orbital, as between the atoms. Most metals' empty p shells aren't projected on, so their neighbours' counts and shares take in part of that weight.", "The empty d shell of Ca is projected on for the shares, and not for the counts.", "The d shell of Ca is wide enough to take in part of the neighbours' states, so its weight at the Fermi level can be too high."], "structure": {"cell": {"a": 6.951, "c": 3.659}, "sites": [["Ca", "1a", 0, 0, 0], ["Ru", "3j", 0.5369, 0.4631, 0], ["Ru", "3k", 0.2006, 0.7994, 0.5], ["P", "1c", "1/3", "2/3", 0], ["P", "3k", 0.812, 0.188, 0.5]], "relaxed_in": "r²SCAN", "starting_structure": "a calculated one, made by putting other elements into a structure from the Materials Project or the Crystallography Open Database and relaxing it with the learned potential PET-OMat"}, "values": {"filled_shells": {"Ru 4d": {"electrons_per_atom": 7.4, "centre_eV": -2.68, "lower_mark_eV": -5.9, "upper_mark_eV": -0.6}, "P 3p": {"electrons_per_atom": 3.4, "centre_eV": -4.95, "lower_mark_eV": -6.9, "upper_mark_eV": -1.9}}, "states_at_the_fermi_level_per_eV_per_atom": 0.4, "mean_states_per_eV_per_atom_in_ranges_from_the_fermi_level": {"−1.5 to 0 eV": 1.09, "−0.3 to 0 eV": 0.54, "0 to 0.3 eV": 0.41, "0 to 1.5 eV": 0.39}, "shares_at_the_fermi_level_percent": {"Ru 4d": 75, "P 3p": 10, "Ca 3d": 4, "the rest": 10}, "states_at_the_fermi_level_per_eV_per_atom_of_its_element": {"Ca 3d": 0.16, "Ru 4d": 0.55, "P 3p": 0.11}}, "ground_state": {"method": "r²SCAN", "program": "our DFT code", "energy_above_hull_meV_per_atom": 22, "magnetic_order": "none"}, "notes_on_the_results": {"notes": ["Within 1.5 eV of the Fermi level the density of states, per eV and atom and averaged over about 0.1 eV, is highest (1.49) at −0.85 eV. It stays above half of that from −1.58 to −0.23 eV, which reaches beyond those 1.5 eV. Within 1.5 eV of the Fermi level it is lowest (0.29) at +0.70 eV."]}, "run_times": {"this_property": ["Our DFT code, r²SCAN single point with density of states, 2 runs (11 atoms, 360 k-points, 2,178-point k-mesh for the density of states): 22 to 26 s each on 16 vCPUs (AMD EPYC).", "Of these, the runs added for the analysis of the shells (methods run: r²SCAN) used 6.9 vCPU-minutes.", "Of these, the runs added for the analysis of the Fermi level (methods run: r²SCAN) used 5.9 vCPU-minutes.", "A calculation may also rest on runs that weren't added for it."]}}